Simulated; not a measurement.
{"film": "Co", "face": "Co(0001)", "precursor": "CoCp2", "co_reactants": ["H2O2"], "abbreviations": {"CpH": "cyclopentadiene, C5H6", "Cp": "cyclopentadienyl, C5H5"}, "about": "A calculated cycle of thermal atomic layer deposition (ALD), in growth on one face of the film itself, so it says nothing of nucleation on another material. Its values are calculated, and use a measurement only where they say so. The precursor and the process may never have been tried, and volatility wasn't calculated. * marks an adsorbed species, (g) a gas and (s) a solid. Formulas show which atoms are joined, and no multiple bonds.", "caveat": "In rev-vdW-DF2's tests of this slab with Cl, CO and an adatom, a finer k-mesh than the energies' moved an energy of adsorption by up to 0.02 eV (1.2%), a wider cell (where the site was the same) by 0.01 eV (0.7%), and more held layers by 0.02 eV (0.9%), where the percentages are of those energies' mean size. r²SCAN+rVV10 makes the clean slab a stronger magnet than rev-vdW-DF2 does (1.80 μB an atom against 1.67), and can stand apart on it: counted from CH₄ and H₂, it puts a C atom 0.67 eV higher, against at most 0.13 on the pure metals without spin.", "series": ["Thermal ALD on Co(0001) with H2O2, in which the metal's precursor changes", "Thermal ALD on Co(0001) from CoCp2, in which the co-reactant changes", "Thermal ALD from CoCp2 and H2O2, in which the film or its face changes"], "conditions": "CoCp2 at 10 Pa for 2 s, then H2O2 at 100 Pa for 10 s, each followed by 5 s in vacuum.", "method": {"slab": "The slab was cut from the crystal at rev-vdW-DF2's lattice (a = 2.478, c = 4.003 Å), and is 6.0 Å thick, with its lowest 50% of atoms held. It's a magnet in rev-vdW-DF2, with up to 1.7 μB on an atom, and the learned potentials that proposed its structures take no spin.", "dft": "Plane-wave PAW DFT in our DFT code. Each adsorbed fragment and each step was calculated alone on a slab about 11 to 14 Å wide. Learned potentials proposed poses and paths, and rev-vdW-DF2 gave the structures and the adsorbates' harmonic vibrations. r²SCAN+rVV10, optB88-vdW and RPBE are single points on those. optB88-vdW is close kin to rev-vdW-DF2, so their agreement shows little. RPBE has no dispersion, and can leave a molecule unbound on those structures, which acts as a false barrier to its landing, so its kinetics means little for bulky precursors.", "network": "The steps were listed by rule: the loss of each ligand, the scissions of small fragments, chosen transfers of H and of ligands, and the ways to volatile products. A step outside that list may be faster. A metal complex or silane that any of our cycles doses is taken only in the pose in which it lands, even where a step makes it on the face. Some have a form that is lower by 0.2 to about 2 eV, so such a step can be far too slow. A larger ligand breaks down only by the one or two routes that a rough search with the learned potential PET-MAD found easiest, and takes H in one order. That choice matters: for one Ru precursor, adding other cycles' carbon fragments cut the growth 7 to 600 times, and the precursor's own deposition thousands of times.", "rates": "Harmonic transition-state theory, on the adsorbates' own modes less a saddle's lowest, with those under 50 cm⁻¹ raised to that, and ideal gases with their full entropy. There's no tunnelling, and equivalent paths count once. Diffusion and a molecule's landing in its adsorbed state are assumed to have no barrier. An atom joins or leaves a solid, with no barrier, as a bare adatom. On a flat face a lone one usually lies well above the solid, so the last ligand may leave more easily at a real step or island. A metal atom can also do so with one of the face's O, as at a kink, and in a further run with one halogen. Either can give etching, which may or may not be real. Where DFT's layers of a compound film's own elements, or of Al or Zn, gather into islands, atoms also pass straight between those and the solids, which can speed etching as well as growth, though a step's values are a lone adatom's. Other atoms first have to leave theirs.", "simulation": "Our own mean-field rate equations, with 15 sites a nm² and nothing fitted to measurements, ran from the clean face for up to 100 cycles. Residues can go on building up for thousands, so even a growth that isn't marked as still changing may later fall, or stop. By-products never return, one with a metal, Si or B but no C or H leaves no faster than its vapour pressure in that functional allows (where it isn't also a reactant, and the calculated solids and 100 Pa of O2 can make it up; RPBE's is often many powers of ten above the others', and can give false etching), and the face keeps its structure. In a cycle, residues stay on top and block the face, and a solid that their chemical potentials favour is only noted. The precursor was also run by itself, on the steps that all its cycles on this face share, and once more with its metal's carbides, nitrides, oxides and phosphides free to grow and one atomic layer of the film within reach. Any carbon of its own can also become graphite, with no barrier, in a third such run, and in no other. In those three its own O, and its N except on a nitride, are crowded as its other fragments are. No other solid has a surface of its own, so the model can miss the growth of an oxide that ends a real window. The cycles ended sooner only where they repeated exactly, or were very slow to integrate. Any others are marked as still changing if their deposit varied by over 5% plus 0.005 atoms a nm² in the last 30, unless they swing. A swing's mean can depend on the time steps. Bare foreign adatoms that are under 1e-20 a site name no solid, unless the face also holds islands of them, or bare carbon chains.", "crowding": "A fragment's binding weakens as in DFT's layers of it, or of one with the same two or more atoms other than H, and steeply beyond the densest, which a small cell can make too sharp for a large ligand. Any other, and NH3, is raised by the layer's spreading pressure times its van der Waals footprint, and if it's volatile by at most its binding. Any attraction in DFT's layers is left out, unless single atoms gather into islands. A gas with a calculated vapour pressure counts as volatile above 1e-4 Pa, a sharp switch that can itself start or stop the growth. Only this cycle's own layers lend their curves, so another cycle on this face may crowd the same fragment differently. A molecule that may lie on top of the layer takes almost no room, so one that evaporates slowly can pile up past a layer. A metal complex's saddle is raised as its reactants are, and any other by the mean of its two sides. There are no hydrogen bonds between unlike species, so NH3 and H2O are hindered too much. In 5678 of our rev-vdW-DF2 calculations of a fragment or a saddle in a layer of another, made after this rule was chosen, the mean rise was 0.52 eV, and 0.80 eV by this rule, whose mean error was 0.50 eV (77% of the rises' mean size). 40% of those layers were of O, CO, Cl or F, and 75% on pure metals. A full layer can jam, since a step's products need their whole size in it, which can give a false lack of growth. Growth can be very sensitive to those sizes: making one residue 7% smaller cut one cycle's a hundredfold, and giving fragments that differ only in H their own sizes, in place of one, moved some onsets by over 200 K, in several functionals alike. The model also assumes that H crowds only H, that bare metal atoms crowd only each other, that a co-reactant's own O, N, halogen, Si, B, Al or Zn species crowd only each other (but for O beside a halide or oxide precursor), and that all the rest crowd each other. In DFT's layers those groups do crowd each other. The assumption stands in for a real layer's defects and for reactions on top of it, so the groups' amounts can add up to more than a real face holds. One further run has a single group. Where a layer was calculated in two cells, and its lone fragment binds more strongly in the wider one than in the narrower, that gain is left out, as is any smaller repulsion."}, "checks_against_measurements": ["This model missed our pass mark against published processes (70% of each outcome right, and temperatures within 50 K, better than guessing their median and 75% in order). So did an earlier version, whose cases guided its changes. It ran at its own doses, on flat faces, and is fitted to no case, but wasn't built blind to any. Growth counted, self-limited or not, at any temperature that the paper tried, unless one foreign solid stayed favoured. The figures are rev-vdW-DF2's. Its new cases are too few for a pass. Of 6 processes that grew the metal, it grew it in 3, but all of those are just old cases with one more dose. In 6 that grew an oxide or a nitride, it grew no metal, but nothing else either. For 7 precursors, its temperatures of decomposition were a mean 219 K from the published ones (42% of the absolute temperature; +162 K with its sign), or 120 K (23%; +40 K) if their carbon can become graphite, against 85 K for guessing their median. Many of the published ones are only upper bounds, and one is disputed. On the old cases, which are no test of the changes, it grew the metal in 19 of the 24 that did (RPBE in 4, and rev-vdW-DF2 in 2 if every adsorbate crowds every other), and wrongly in 3 of the 11 that didn't. It was off by 78 K (16%; +58 K) in 18 lowest reported temperatures of growth, against 47 K for guessing, and by 267 K (50%; +255 K) in 8 of decomposition, or 126 K (24%; +37 K) with graphite, against 86 K. Temperatures outside 50 to 650 °C count as those ends, and without graphite 9 of the 15 precursors didn't decompose below 650 °C. Most of the processes that grew the metal burn the ligands of Ru, Rh or Ir, and none confirms the model's growth from a chloride, or of a silicide or an aluminide.", "The model also missed our pass mark on published processes for Co, Cu, Ni, Pt, W and four nitrides, with no silicide or aluminide among them. They were listed beforehand, but the model was then changed after runs on closely related cycles, and a few weren't calculated. In rev-vdW-DF2 it grew the metal in 13 of 15 that did (7 if every adsorbate crowds every other, and 4 in RPBE), though two of those were only a Cu precursor's own decomposition. The count stayed at 13 until more of nitrogen's steps were added, which made it 14, but that came after these results had been seen, so the gain is no test. It grew the metal in just 2 of 12 more that had been set aside as poorer tests. It grew a conducting nitride in 2 of 10 that did, and only from 450 °C. Of 28 that gave an oxide, another nitride or nothing, it wrongly grew the conductor in 11 (4 with that crowding), and nothing in 14. With O₂ or O₃ as the only co-reactant, all 12 processes of Co, Cu, Ni and W really gave oxides, but it gave the metal in 7. It was off by a mean 122 K (23% of the absolute temperature; +89 K with its sign) in 11 lowest reported temperatures of growth, most of all on the nitrides, against 79 K for guessing their median. In 11 temperatures of decomposition, many only bounds and none on Cu or Ni, it was off by 264 K (51%; +264 K), or 135 K (26%; +84 K) with graphite, against 66 K. Those figures count as 650 °C the 2 that didn't grow below that, and the 7 that didn't decompose (1 with graphite).", "Against the tabulated enthalpies of 26 whole reactions of 12 precursors (halides, carbonyls and RuO₄), for each molecule of precursor, the mean absolute error was 1.57 eV (47% of the mean size) in rev-vdW-DF2, 1.59 (47%) in r²SCAN+rVV10, 1.94 (57%) in optB88-vdW and 1.76 (52%) in RPBE. Every one was too far uphill in every method, so the methods' spread doesn't show this error. VASP repeated three of them in all but RPBE, and was a further 0.05 to 0.36 eV uphill (2% to 13% of the error). In rev-vdW-DF2, 93 differences between them of over 0.3 eV (5.1 on average) were 15% off, and 95% had the right sign. So rev-vdW-DF2 missed our pass mark (0.5 eV and 15%). For 3 that burn two precursors' ligands, the mean absolute error was 5.53 eV (8.9% of the mean size) in rev-vdW-DF2, 4.46 (7.1%) in r²SCAN+rVV10, 5.67 (9.1%) in optB88-vdW and 4.88 (7.8%) in RPBE. So rev-vdW-DF2 missed our pass mark (the same).", "Against 15 barriers of small molecules on Ru, Rh, Ir and NiAl, derived from measurements (three are those of functionals that match molecular beams, one of them RPBE), the mean absolute error was 0.41 eV (46% of the mean size) in rev-vdW-DF2, 0.50 (55%) in r²SCAN+rVV10, 0.35 (39%) in optB88-vdW and 0.16 (18%) in RPBE. On average rev-vdW-DF2 put the 7 from the gas 0.56 eV (77%) too low, the 5 splittings on the surface 0.29 eV (31%) too low and the 3 recombinations 0.28 eV (22%) too high. In rev-vdW-DF2, 29 differences between them of over 0.2 eV (0.87 on average) were 58% off, and 86% had the right sign. So rev-vdW-DF2 missed our pass mark (0.2 eV and 25%, with differences under 50% off and 85% right in sign). RPBE met it. Trends between faces are barely tested. No measured case had a halogen, a precursor or a large ligand, or was on Mo or a silicide.", "Against 9 binding energies of H, O and small molecules on Ru, Rh and Ir, derived from measurements, the mean absolute error was 0.33 eV (29% of the mean size) in rev-vdW-DF2, 0.49 (43%) in r²SCAN+rVV10, 0.33 (29%) in optB88-vdW and 0.29 (25%) in RPBE. In rev-vdW-DF2, all of them were too strong. RPBE's error is mostly that of NH₃ and two alkanes, which it binds too weakly or not at all. In rev-vdW-DF2, 7 differences between them of over 0.2 eV (0.61 on average) were 25% off, and 100% had the right sign. So rev-vdW-DF2 missed our pass mark (0.2 eV and 25%, with differences under 50% off and 85% right in sign). Trends between faces are barely tested. No measured case had a halogen, a precursor or a large ligand, or was on Mo or a compound."], "this_network": {"fragments": 80, "steps": {"with a saddle": 132, "with no saddle on their lowest proposed path": 2, "with an estimated top": 6, "dropped, since a fragment of theirs falls apart by itself": 2}, "layers": 12}, "how_steps_are_given": "Each functional's list is the reaction energy and the barrier (electronic, in eV), and log10 of the rate constant per second at 200, 300 and 400 °C. All are for the bare face, and count from reactants that lie apart, so crowding changes them. A rate is the constant times each reactant's coverage, and a landing's is for one site at its dose's pressure. The bonds and the prefactor are rev-vdW-DF2's, and the prefactor goes with the electronic barrier at 300 °C. The lists of fastest steps rank only scissions, chosen transfers and desorption, and not additions or most other reverse steps, which may be faster.", "cycle": {"simulation": "rev-vdW-DF2's at 350 °C", "outcome": "self-limited growth", "its last cycle's balance for each Co atom, to two figures, without traces but with side reactions, which an endless supply of gas can make huge": "CoCp2(g) + 10 H2O2(g) → Co(s) + 8.9 CO2(g) + 1.1 CO(g) + 14 H2(g) + 1.1 H2O(g)", "route": "One closed route along that cycle's net flows, for one unit of Co. Others run beside it, so its net reaction needn't be the balance.", "net": {"reaction": "CoCp2(g) + 10 H2O2(g) → Co(s) + 10 CO2(g) + 15 H2(g)", "electronic energy, and free energy at 200, 300 and 400 °C with each gas at 1 bar, in eV": {"rev-vdW-DF2": [-26.94, -37.36, -38.96, -40.57], "r²SCAN+rVV10": [-26.85, -37.27, -38.87, -40.48], "optB88-vdW": [-27.58, -38.0, -39.59, -41.21], "RPBE": [-28.29, -38.7, -40.3, -41.92]}, "agreement": "The functionals agree on the sign at 300 °C, where they differ by up to 1.43 eV, or 4% of its mean size.", "by_other_methods": {"about": "Enthalpy at 298 K, partly from measurement. The gases and the solid's free atoms are in each method, in Gaussians, with rev-vdW-DF2's vibrations. The atoms condense by their elements' measured enthalpies of sublimation (CRC Handbook, 2000), and a compound forms from its elements in rev-vdW-DF2. It has no spin–orbit coupling, whose lowering of a heavy atom would put deposition further downhill. No rate or simulation uses it. Against the tabulated enthalpies of 12 reductions of gaseous halides and oxides by H₂, the mean absolute error was 0.46 eV (20% of the mean size) in ωB97M-V, 0.55 (23%) in ωB97M(2) and 0.35 (15%) in CCSD(T). So ωB97M-V missed our pass mark (0.5 eV and 15%). On the 26 reactions by which the slabs' methods were checked, the mean absolute error was 0.72 eV (21% of the mean size) in ωB97M-V, 0.85 (25%) in ωB97M(2) and 0.32 (9.4%) in CCSD(T). On the 3 that burn ligands, the mean absolute error was 1.68 eV (2.7% of the mean size) in ωB97M-V, 1.68 (2.7%) in ωB97M(2) and 0.32 (2.1%) in CCSD(T) (on the 1 that gave a value). No scored case had Rh or Ir. The double hybrid ωB97M(2) can break down on Ni and Co complexes: it gives 4.0 eV for Ni(CO)4 → Ni + 4 CO, over twice CCSD(T)'s 1.9. No scored case had Co.", "enthalpy_at_25_°C_eV": {"ωB97M-V": -29.42, "ωB97M(2)": -28.77}}}, "doses": [{"dose": "CoCp2", "sum": "CoCp2(g) → Co(s) + 2 CCHCC* + 4 H2(g) + 2 C*", "steps": [{"step": "CoCp2(g) → CoCp2*", "rev-vdW-DF2": [-1.39, 0.0, 3.8, 3.7, 3.7], "r²SCAN+rVV10": [-1.31, 0.0, 3.8, 3.7, 3.7], "optB88-vdW": [-1.42, 0.0, 3.8, 3.7, 3.7], "RPBE": [-0.11, 0.0, -0.6, -0.5, -0.4]}, {"step": "CoCp2* → Co(cyclo[CCHCHCHCH])(Cp)* + H*", "rev-vdW-DF2": [-1.62, 0.27, 11.1, 11.3, 11.5], "r²SCAN+rVV10": [-1.8, 0.34, 10.3, 10.6, 10.9], "optB88-vdW": [-1.44, 0.4, 9.7, 10.2, 10.5], "RPBE": [-0.49, 0.69, 6.6, 7.6, 8.3], "bonds_at_the_saddle": "C–H 1.52 Å", "log10_prefactor": 13.7}, {"step": "Co(cyclo[CCHCHCHCH])(Cp)* → Co(Cp)* + cyclo[CCHCHCHCH]*", "rev-vdW-DF2": [0.67, 0.8, 4.9, 6.3, 7.4], "r²SCAN+rVV10": [0.78, 0.78, 5.6, 7.0, 7.9], "optB88-vdW": [0.64, 0.76, 5.3, 6.7, 7.6], "RPBE": [0.47, 0.68, 6.1, 7.4, 8.3], "bonds_at_the_saddle": "Co–C 2.89 Å", "log10_prefactor": 13.3}, {"step": "Co(Cp)* → Co* + (Cp)*", "rev-vdW-DF2": [0.11, 0.52, 7.3, 8.1, 8.6], "r²SCAN+rVV10": [0.1, 0.55, 7.0, 7.9, 8.5], "optB88-vdW": [0.24, 0.66, 5.8, 6.9, 7.6], "RPBE": [1.23, -0.3, 1.8, 3.3], "bonds_at_the_saddle": "Co–C 2.63 Å", "log10_prefactor": 12.6}, {"step": "(Cp)* → CHCHCHCHCH*", "rev-vdW-DF2": [0.26, 0.79, 4.8, 6.2, 7.1], "r²SCAN+rVV10": [0.16, 0.94, 3.3, 4.9, 6.0], "optB88-vdW": [0.36, 0.86, 4.1, 5.6, 6.6], "RPBE": [0.47, 0.93, 3.3, 4.9, 6.1], "bonds_at_the_saddle": "C–C 2.02 Å", "log10_prefactor": 13.1}, {"step": "cyclo[CCHCHCHCH]* → CHCHCHCHC*", "rev-vdW-DF2": [-0.53, 0.38, 8.8, 9.4, 9.9], "r²SCAN+rVV10": [-0.41, 0.42, 8.3, 9.0, 9.5], "optB88-vdW": [-0.5, 0.46, 7.9, 8.7, 9.3], "RPBE": [-0.4, 0.49, 7.5, 8.4, 9.0], "bonds_at_the_saddle": "C–C 1.86 Å", "log10_prefactor": 12.7}, {"step": "CHCHCHCHCH* → CHCHCHCHC* + H*", "rev-vdW-DF2": [-0.18, 0.32, 10.5, 11.0, 11.4], "r²SCAN+rVV10": [0.11, 0.69, 6.6, 7.8, 8.6], "optB88-vdW": [-0.21, 0.32, 10.5, 11.0, 11.4], "RPBE": [-0.18, 0.37, 10.0, 10.6, 11.0], "bonds_at_the_saddle": "C–H 1.63 Å", "log10_prefactor": 13.9}, {"step": "CHCHCHCHC* → CCHCHCHC* + H*", "times": "2", "rev-vdW-DF2": [-0.33, 0.26, 11.5, 11.9, 12.1], "r²SCAN+rVV10": [-0.3, 0.42, 9.8, 10.4, 10.9], "optB88-vdW": [-0.4, 0.25, 11.6, 11.9, 12.2], "RPBE": [-0.6, 0.25, 11.6, 11.9, 12.1], "bonds_at_the_saddle": "C–H 1.60 Å", "log10_prefactor": 14.1}, {"step": "CCHCHCHC* → CCHCCHC* + H*", "times": "2", "rev-vdW-DF2": [0.49, 0.98, 3.8, 5.4, 6.5], "r²SCAN+rVV10": [0.73, 1.3, 0.4, 2.6, 4.1], "optB88-vdW": [0.69, 1.2, 1.5, 3.5, 4.8], "RPBE": [1.01, 1.53, -2.0, 0.6, 2.4], "bonds_at_the_saddle": "C–H 1.63 Å", "log10_prefactor": 14.0}, {"step": "CCHCCHC* → CCHC* + CHC*", "times": "2", "rev-vdW-DF2": [0.32, 1.21, 1.0, 3.2, 4.7], "r²SCAN+rVV10": [0.24, 1.17, 1.5, 3.6, 5.1], "optB88-vdW": [0.35, 1.25, 0.6, 2.9, 4.5], "RPBE": [0.33, 1.27, 0.4, 2.7, 4.3], "bonds_at_the_saddle": "C–C 2.08 Å", "log10_prefactor": 13.8}, {"step": "CCHC* → CHC* + C*", "times": "2", "rev-vdW-DF2": [0.11, 1.08, 2.3, 4.3, 5.6], "r²SCAN+rVV10": [0.18, 1.13, 1.8, 3.8, 5.3], "optB88-vdW": [0.13, 1.1, 2.1, 4.1, 5.5], "RPBE": [0.26, 1.2, 1.0, 3.2, 4.7], "bonds_at_the_saddle": "C–C 2.02 Å", "log10_prefactor": 13.7}, {"step": "CHC* → C2* + H*", "times": "2", "rev-vdW-DF2": [0.48, 1.22, 1.7, 3.8, 5.3], "r²SCAN+rVV10": [0.34, 1.28, 1.1, 3.3, 4.9], "optB88-vdW": [0.49, 1.25, 1.4, 3.5, 5.1], "RPBE": [0.53, 1.31, 0.8, 3.1, 4.7], "bonds_at_the_saddle": "C–H 1.69 Å", "log10_prefactor": 14.6}, {"step": "CHC* + C2* → CCHCC*", "times": "2", "rev-vdW-DF2": [-0.23, 0.95, 2.9, 4.7, 5.9], "r²SCAN+rVV10": [-0.07, 1.1, 1.3, 3.3, 4.8], "optB88-vdW": [-0.24, 0.97, 2.7, 4.5, 5.8], "RPBE": [-0.28, 0.98, 2.6, 4.4, 5.7], "bonds_at_the_saddle": "C–C 1.99 Å", "log10_prefactor": 13.0}, {"step": "2 H* → H2*, with no saddle by assumption", "times": "4", "note": "Many starts of H2* fell apart as they relaxed on the learned potential PET-MAD, so the simulation lets it split and rejoin with no saddle, beside any path that has one. DFT didn't test that.", "reaction_energy_eV": {"rev-vdW-DF2": 0.81, "r²SCAN+rVV10": 0.94, "optB88-vdW": 0.78, "RPBE": 0.78}}, {"step": "H2* → H2(g)", "times": "4", "rev-vdW-DF2": [0.29, 0.29, 11.6, 12.0, 12.3], "r²SCAN+rVV10": [0.34, 0.34, 11.0, 11.6, 11.9], "optB88-vdW": [0.22, 0.22, 12.4, 12.7, 12.9], "RPBE": [0.02, 0.02, 13.0, 13.1, 13.1], "log10_prefactor": 14.6}, {"step": "Co* → Co(s)", "reaction_energy_eV": {"rev-vdW-DF2": -1.03, "r²SCAN+rVV10": -0.95, "optB88-vdW": -0.98, "RPBE": -0.94}}]}, {"dose": "H2O2", "sum": "2 CCHCC* + 10 H2O2(g) + 2 C* → 10 CO2(g) + 11 H2(g)", "steps": [{"step": "CCHCC* → CHC* + C2*", "times": "2", "rev-vdW-DF2": [0.23, 1.18, 1.1, 3.3, 4.8], "r²SCAN+rVV10": [0.07, 1.17, 1.2, 3.4, 4.9], "optB88-vdW": [0.24, 1.2, 0.9, 3.1, 4.6], "RPBE": [0.28, 1.25, 0.4, 2.7, 4.3], "bonds_at_the_saddle": "C–C 1.99 Å", "log10_prefactor": 13.7}, {"step": "H2O2(g) → H2O2*", "times": "10", "rev-vdW-DF2": [-0.57, 0.0, 5.1, 5.1, 5.1], "r²SCAN+rVV10": [-0.68, 0.0, 5.1, 5.1, 5.1], "optB88-vdW": [-0.6, 0.0, 5.1, 5.1, 5.1], "RPBE": [-0.05, 0.0, 2.9, 3.0, 3.1]}, {"step": "H2O2* → 2 OH*", "times": "10", "note": "Its top isn't a converged saddle, but is held where a learned potential's was.", "rev-vdW-DF2": [-4.02, 0.09, 12.9, 13.0, 13.1], "r²SCAN+rVV10": [-4.69, 0.17, 12.1, 12.4, 12.6], "optB88-vdW": [-4.03, 0.07, 13.0, 13.1, 13.1], "RPBE": [-3.54, 0.14, 12.4, 12.6, 12.8], "log10_prefactor": 13.8}, {"step": "C2* + OH* → CHC* + O*", "times": "2", "rev-vdW-DF2": [-0.79, 0.76, 6.1, 7.3, 8.1], "r²SCAN+rVV10": [-0.47, 0.78, 5.9, 7.1, 8.0], "optB88-vdW": [-0.78, 0.79, 5.7, 7.0, 7.9], "RPBE": [-0.77, 0.75, 6.2, 7.4, 8.2], "bonds_at_the_saddle": "C–H 1.44 Å, H–O 1.24 Å", "log10_prefactor": 14.0}, {"step": "CHC* → CH* + C*", "times": "4", "rev-vdW-DF2": [0.49, 1.36, -1.0, 1.4, 3.2], "r²SCAN+rVV10": [1.23, 1.84, -6.2, -2.9, -0.5], "optB88-vdW": [0.47, 1.36, -1.1, 1.3, 3.1], "RPBE": [0.66, 1.48, -2.4, 0.3, 2.2], "bonds_at_the_saddle": "C–C 1.91 Å", "log10_prefactor": 13.3}, {"step": "OH* → H* + O*", "times": "18", "rev-vdW-DF2": [-0.31, 1.0, 4.2, 5.7, 6.8], "r²SCAN+rVV10": [-0.12, 1.14, 2.7, 4.5, 5.8], "optB88-vdW": [-0.29, 1.06, 3.6, 5.2, 6.4], "RPBE": [-0.24, 1.03, 3.9, 5.5, 6.6], "bonds_at_the_saddle": "O–H 1.31 Å", "log10_prefactor": 14.6}, {"step": "CH* + O* → HCO*", "times": "4", "rev-vdW-DF2": [0.82, 1.47, -2.3, 0.4, 2.4], "r²SCAN+rVV10": [0.61, 1.36, -1.2, 1.3, 3.1], "optB88-vdW": [0.83, 1.5, -2.7, 0.1, 2.1], "RPBE": [0.67, 1.46, -2.2, 0.5, 2.4], "bonds_at_the_saddle": "C–O 1.78 Å", "log10_prefactor": 13.3}, {"step": "HCO* → CO* + H*", "times": "4", "rev-vdW-DF2": [-1.08, 0.18, 11.8, 12.1, 12.3], "r²SCAN+rVV10": [-1.0, 0.28, 10.7, 11.2, 11.5], "optB88-vdW": [-1.05, 0.18, 11.8, 12.0, 12.3], "RPBE": [-1.19, 0.15, 12.1, 12.3, 12.5], "bonds_at_the_saddle": "C–H 1.12 Å", "log10_prefactor": 13.6}, {"step": "C* + O* → CO*", "times": "6", "rev-vdW-DF2": [-0.54, 1.74, -5.0, -1.8, 0.5], "r²SCAN+rVV10": [-0.79, 1.6, -3.5, -0.6, 1.5], "optB88-vdW": [-0.55, 1.76, -5.2, -1.9, 0.4], "RPBE": [-0.97, 1.66, -4.1, -1.0, 1.1], "bonds_at_the_saddle": "C–O 1.80 Å", "log10_prefactor": 13.5}, {"step": "CO* + O* → CO2*", "times": "10", "rev-vdW-DF2": [1.2, 1.43, -2.2, 0.5, 2.4], "r²SCAN+rVV10": [1.07, 1.16, 0.7, 2.8, 4.4], "optB88-vdW": [1.15, 1.41, -2.0, 0.6, 2.5], "RPBE": [0.49, 1.3, -0.8, 1.6, 3.3], "bonds_at_the_saddle": "O–C 1.59 Å", "log10_prefactor": 13.0}, {"step": "CO2* → CO2(g)", "times": "10", "rev-vdW-DF2": [0.16, 0.16, 12.5, 12.6, 12.7], "r²SCAN+rVV10": [0.23, 0.23, 11.7, 12.0, 12.1], "optB88-vdW": [0.21, 0.21, 11.9, 12.1, 12.3], "RPBE": [-0.07, 0.0, 13.0, 13.1, 13.1], "log10_prefactor": 14.0}, {"step": "2 H* → H2*, with no saddle by assumption", "times": "11", "values": "as above"}, {"step": "H2* → H2(g)", "times": "11", "values": "as above"}]}]}, "competing_reactions": {"fastest_steps_of_each_reactant_and_ligand": {"CoCp2*": [{"step": "CoCp2* → Co(cyclo[CCHCHCHCH])(Cp)* + H*", "values": "as above"}, {"step": "CoCp2* + O* → Co(cyclo[CCHCHCHCH])(Cp)* + OH*", "rev-vdW-DF2": [-1.31, 0.79, 5.3, 6.5, 7.4], "r²SCAN+rVV10": [-1.68, 0.53, 8.2, 8.9, 9.4], "optB88-vdW": [-1.15, 0.9, 4.1, 5.6, 6.6], "RPBE": [-0.24, 1.11, 1.9, 3.7, 5.0], "bonds_at_the_saddle": "C–H 1.43 Å, H–O 1.30 Å", "log10_prefactor": 13.5}, {"step": "CoCp2* → CoCp2(g)", "rev-vdW-DF2": [1.39, 1.39, 3.7, 6.0, 7.7], "r²SCAN+rVV10": [1.31, 1.31, 4.5, 6.7, 8.3], "optB88-vdW": [1.42, 1.42, 3.4, 5.8, 7.4], "RPBE": [0.11, 0.11, 13.0, 13.1, 13.1], "log10_prefactor": 18.3}], "H2O2*": [{"step": "H2O2* → 2 OH*", "values": "as above"}, {"step": "H2O2* → H2O2(g)", "rev-vdW-DF2": [0.57, 0.57, 9.7, 10.6, 11.2], "r²SCAN+rVV10": [0.68, 0.68, 8.6, 9.7, 10.4], "optB88-vdW": [0.6, 0.6, 9.4, 10.3, 11.0], "RPBE": [0.05, 0.05, 13.0, 13.1, 13.1], "log10_prefactor": 15.6}, {"step": "H2O2* → OH* + H* + O*", "note": "Its top isn't a converged saddle, but is held where a learned potential's was. In DFT further bonds parted beyond its top. No minimum was found for OOH*, whose pieces stand for it.", "rev-vdW-DF2": [-4.33, 7.2, 8.2, 8.9], "r²SCAN+rVV10": [-4.82, 0.82, 6.0, 7.2, 8.1], "optB88-vdW": [-4.32, 0.76, 6.7, 7.8, 8.6], "RPBE": [-3.78, 0.8, 6.2, 7.4, 8.3], "log10_prefactor": 14.5}], "(Cp)*": [{"step": "(Cp)* → CHCHCHCHCH*", "values": "as above"}, {"step": "(Cp)* → cyclo[CCHCHCHCH]* + H*", "rev-vdW-DF2": [0.62, 1.12, 3.0, 4.9, 6.2], "r²SCAN+rVV10": [0.69, 1.36, 0.4, 2.7, 4.4], "optB88-vdW": [0.66, 1.16, 2.5, 4.5, 5.8], "RPBE": [0.69, 1.21, 2.0, 4.0, 5.5], "bonds_at_the_saddle": "C–H 1.81 Å", "log10_prefactor": 14.7}, {"step": "(Cp)* + O* → cyclo[CCHCHCHCH]* + OH*", "rev-vdW-DF2": [0.93, 1.4, -0.5, 1.8, 3.5], "r²SCAN+rVV10": [0.81, 1.21, 1.5, 3.5, 5.0], "optB88-vdW": [0.95, 1.45, -1.1, 1.4, 3.2], "RPBE": [0.93, 1.43, -0.8, 1.6, 3.3], "bonds_at_the_saddle": "C–H 1.54 Å, H–O 1.16 Å", "log10_prefactor": 14.2}]}, "the_precursor_alone": {"about": "One dose and purge of the precursor on the clean face at 400 °C, in rev-vdW-DF2's simulation.", "gases_given_off_less_taken_up_per_nm2": {"H2(g)": 6.7, "CoCp2(g)": -1.6, "C2H2(g)": 0.017}, "left_on_each_nm2": {"C*": 4.5, "CCHCC*": 3.0}, "one_of_its_routes": "CoCp2(g) → Co(s) + 2 CCHCC* + 4 H2(g) + 2 C*", "steps": [{"step": "CoCp2(g) → CoCp2*", "values": "as above"}, {"step": "CoCp2* → Co(cyclo[CCHCHCHCH])(Cp)* + H*", "values": "as above"}, {"step": "Co(cyclo[CCHCHCHCH])(Cp)* → Co(Cp)* + cyclo[CCHCHCHCH]*", "values": "as above"}, {"step": "Co(Cp)* → Co* + (Cp)*", "values": "as above"}, {"step": "(Cp)* → CHCHCHCHCH*", "values": "as above"}, {"step": "cyclo[CCHCHCHCH]* → CHCHCHCHC*", "values": "as above"}, {"step": "CHCHCHCHCH* → CHCHCHCHC* + H*", "values": "as above"}, {"step": "CHCHCHCHC* → CCHCHCHC* + H*", "times": "2", "values": "as above"}, {"step": "CCHCHCHC* → CCHCCHC* + H*", "times": "2", "values": "as above"}, {"step": "CCHCCHC* → CCHC* + CHC*", "times": "2", "values": "as above"}, {"step": "CCHC* → CHC* + C*", "times": "2", "values": "as above"}, {"step": "CHC* → C2* + H*", "times": "2", "values": "as above"}, {"step": "CHC* + C2* → CCHCC*", "times": "2", "values": "as above"}, {"step": "2 H* → H2*, with no saddle by assumption", "times": "4", "values": "as above"}, {"step": "H2* → H2(g)", "times": "4", "values": "as above"}, {"step": "Co* → Co(s)", "values": "as above"}]}, "by_thermodynamics": {"about": "Each reactant's most favourable overall reaction by itself or with the film, whatever its rate, among the calculated solids and this network's gases, by rev-vdW-DF2's free energy at 300 °C.", "CoCp2": {"reaction": "CoCp2(g) → Co(s) + 15/2 C(s) + 5/2 CH4(g)", "electronic energy, and free energy at 200, 300 and 400 °C with each gas at 1 bar, in eV": {"rev-vdW-DF2": [-4.98, -5.65, -5.78, -5.89], "r²SCAN+rVV10": [-5.1, -5.76, -5.89, -6.0], "optB88-vdW": [-5.12, -5.78, -5.91, -6.03], "RPBE": [-3.95, -4.61, -4.74, -4.86]}, "agreement": "The functionals agree on the sign at 300 °C, where they differ by up to 1.17 eV, or 21% of its mean size."}, "H2O2": {"reaction": "3/4 Co(s) + H2O2(g) → 1/4 Co3O4(s) + H2O(g)", "electronic energy, and free energy at 200, 300 and 400 °C with each gas at 1 bar, in eV": {"rev-vdW-DF2": [-3.06, -2.92, -2.89, -2.86], "r²SCAN+rVV10": [-3.66, -3.52, -3.49, -3.46], "optB88-vdW": [-3.24, -3.1, -3.07, -3.04], "RPBE": [-2.64, -2.51, -2.48, -2.44]}, "agreement": "The functionals agree on the sign at 300 °C, where they differ by up to 1.01 eV, or 34% of its mean size."}}, "decomposition_in_the_gas": {"method": "Single points in Gaussian bases in our DFT code, on PBE0-D3(BJ) structures, for the single steps that a search with the learned potential OrbMol-v2 found likeliest. Saddles have transition-state theory's rates, and bonds that break without one a ceiling, from rejoining at every collision. The rates are for 10 Pa of the vapour in 100 Pa of N2, and are forward ones alone, so less is lost where the products rejoin. Surfaces, chains and routes of several steps aren't counted, and can be far faster. Against 5 measured rates of silanes' and aluminium alkyls' eliminations at high pressure, the rates were off by a mean factor of 18.1 in ωB97M-V, 19.8 in PBE0-D3(BJ) and 86.0 in r²SCAN-D4. As free-energy barriers, in ωB97M-V, 8 differences between them of over 0.2 eV (0.68 on average) were 29% off, and 100% had the right sign. So ωB97M-V missed our pass mark (tenfold, with differences under 50% off and 85% right in sign). No transition metal's rate was checked, nor the slowing at low pressure. These rates aren't in the simulation.", "CoCp2": {"fastest_at_400_°C": "CoCp2 → CoCp + Cp", "doubts": ["Some of these results are doubtful; see the notes after them."], "log10 of a ceiling on the calculated channels' forward rate per second at 200, 300 and 400 °C": {"ωB97M-V": [-18.3, -11.6, -6.9], "PBE0-D3(BJ)": [-18.1, -11.4, -6.7], "r²SCAN-D4": [-22.8, -15.3, -10.0], "ωB97M(2)": [-30.3, -21.5, -15.3], "CCSD(T)": [-26.1, -18.1, -12.4]}, "notes_on_the_results": {"doubts": ["ωB97M-V's energy of CoCp2 → CoCp + Cp is 71 kJ/mol below CCSD(T)'s 435 (both electronic), so the main value is unsure.", "The energy of CoCp2 → CoCp + Cp by ωB97M(2) lies 68 kJ/mol outside the other functionals' 361 to 404 (all electronic). Either side may be wrong."]}}, "H2O2": {"fastest_at_400_°C": "H2O2 → 2 OH", "doubts": ["The total lacks H2O2 → H2 + O2, which has no rate but may be faster."], "log10 of a ceiling on the calculated channels' forward rate per second at 200, 300 and 400 °C": {"ωB97M-V": [-11.9, -8.1, -5.5], "PBE0-D3(BJ)": [-11.1, -7.5, -4.9], "r²SCAN-D4": [-10.5, -7.0, -4.5], "ωB97M(2)": [-12.1, -8.3, -5.6], "CCSD(T)": [-11.5, -7.8, -5.2]}}}}, "simulated_growth": {"about": "Simulated every 25 °C. Growth is the metal's atoms a nm² in the last cycle, and counts from 0.15. It's unlimited, as in chemical vapour deposition, if it's over 30 or if a dose of the precursor by itself still deposits over a quarter as much after 200 to 1,900 s of it, on the shared steps, which lack any traps or routes that this cycle's add. That deposit may then still be changing, by tenfold or more. What one reactant deposits otherwise is named at about that share, and etching is a net loss of the metal. Such rates assume an endless supply of gas. Self-limited growth needn't be saturated, since the cycle may clear the residues that stop a reactant by itself. A window is where growth is self-limited, the metal's share of the deposit is within 9 at.% of the film's, the precursor doesn't go on depositing with its residues, and no foreign solid is named. One is named only if it's favoured at the end of every dose (in unlimited growth, of the precursor's), among the elements and the incomplete set of compounds, nearly all binary, that were calculated. The face also has to hold over one atom a nm² of each of its foreign elements, even if only in whole ligands, so a solid may be favoured within a window too. Of several, the one that gains most for each of its atoms is named, though another may be more stable. All four functionals put every checked deposition from a halide, a carbonyl or RuO4 too far uphill, by about half of its enthalpy's mean size, so a lack of growth, or etching, may be false even where they agree.", "doubt": "With no Hubbard U, rev-vdW-DF2 forms CoO from its elements with a static energy of -1.58 eV, 32% less in size than r²SCAN+rVV10's -2.33, so it may miss an oxide. The precursor's carbon has no sink in the model's main runs, so any that stays shuts the face, and limits the growth by assumption. A lack of deposition by the precursor alone, or a window's upper end, is therefore no sign that it's stable. In the other limit, if its carbon can also become graphite with no barrier, which may be too easy, the precursor alone first goes on depositing at 200 °C in rev-vdW-DF2. Only bare C atoms and chains become graphite, so any other fragments can jam the face, and delay that by over 100 K. Whether rev-vdW-DF2 has a window rests on which adsorbates are assumed to crowd each other.", "rev-vdW-DF2": {"outcomes": {"50 to 200 °C": "no growth of Co, with solid C favoured", "225 to 250 °C": "self-limited growth, with solid C favoured", "275 to 650 °C": "self-limited growth"}, "°C": [100, 150, 200, 250, 300, 350, 400], "Co in a cycle": [0, 0, 0.012, 1.4, 1.8, 2.0, 2.0], "Co from the precursor alone, with no sink for its carbon": [0.0098, 0, 0, 0, 0, 0, 0], "Co from the precursor alone, if its residues can form solids, and its carbon graphite, with no barrier": [0.0098, 0, 0.82, 2.5, 12, 330, 4500], "C left in broken ligands by its first dose": [10, 15, 16, 16, 16, 16, 16], "at_200_°C_where_the_cycles_give_no_growth": {"left_on_each_nm2": {"O*": 9.6, "CCHCC*": 3.4, "C*": 1.1, "CHCCHC*": 0.5}, "most_limiting_step": "C* + O* → CO*, in the dose and purge of H2O2. Its barrier on the bare face is 1.74 eV. Made ten times faster both ways, it raises the growth a few cycles later from 0.012 to 0.053, the most of 29 tried that pile up no residue. Over the last 20 of 200 more cycles the mean growth is 0.057 with that haste, and 0.012 without."}}, "r²SCAN+rVV10": {"outcomes": {"50 to 250 °C": "no growth of Co, with solid C favoured", "275 °C": "self-limited growth, with solid C favoured", "300 to 350 °C": "self-limited growth, with solid Co3O4 favoured", "375 to 650 °C": "self-limited growth"}, "°C": [100, 150, 200, 250, 300, 350, 400], "Co in a cycle": [0, 0, 0, 0.0079, 1.6, 1.7, 1.8], "Co from the precursor alone, with no sink for its carbon": [0, 0.0078, 0, 0, 0, 0, 0], "Co from the precursor alone, if its residues can form solids, and its carbon graphite, with no barrier": [0, 0.0078, 0, 0.51, 3.3, 38, 400], "C left in broken ligands by its first dose": [9.5, 11, 16, 16, 16, 17, 17], "at_250_°C_where_the_cycles_give_no_growth": {"left_on_each_nm2": {"O*": 7.1, "CCHCC*": 4.2, "C*": 0.1}, "most_limiting_step": "C* + O* → CO*, in the dose and purge of H2O2. Its barrier on the bare face is 1.60 eV. Made ten times faster both ways, it raises the growth a few cycles later from 0.0079 to 0.041, the most of 25 tried that pile up no residue. Over the last 20 of 200 more cycles the mean growth is 0.042 with that haste, and 0.0079 without."}}, "optB88-vdW": {"outcomes": {"50 to 225 °C": "no growth of Co, with solid C favoured", "250 °C": "self-limited growth, with solid C favoured", "275 to 300 °C": "self-limited growth, with solid Co3O4 favoured", "325 to 650 °C": "self-limited growth"}, "°C": [100, 150, 200, 250, 300, 350, 400], "Co in a cycle": [0, 0, 0, 0.76, 1.8, 2.1, 2.1], "Co from the precursor alone, with no sink for its carbon": [0, 0, 0, 0, 0, 0, 0], "Co from the precursor alone, if its residues can form solids, and its carbon graphite, with no barrier": [0, 0, 0, 1.4, 4.7, 63, 670], "C left in broken ligands by its first dose": [11, 16, 16, 16, 16, 16, 16], "at_225_°C_where_the_cycles_give_no_growth": {"left_on_each_nm2": {"O*": 9.0, "CCHCC*": 2.3, "C*": 1.7, "CCHCHCHC*": 0.79}, "most_limiting_step": "C* + O* → CO*, in the dose and purge of H2O2. Its barrier on the bare face is 1.76 eV. Made ten times faster both ways, it raises the growth a few cycles later from 0.088 to 0.24, the most of 32 tried that pile up no residue. Over the last 20 of 200 more cycles the mean growth is 0.24 with that haste, and 0.088 without."}}, "RPBE": {"outcomes": {"50 to 250 °C": "no growth of Co", "275 to 525 °C": "no growth of Co, with solid Co3O4 favoured", "550 to 650 °C": "no growth of Co"}, "°C": [100, 150, 200, 250, 300, 350, 400], "Co in a cycle": [0, 0, 0, 0, 0, 0, 0], "Co from the precursor alone, with no sink for its carbon": [0, 0, 0, 0, 0, 0, 0], "Co from the precursor alone, if its residues can form solids, and its carbon graphite, with no barrier": [0, 0, 0, 0, 0, 0, 0], "C left in broken ligands by its first dose": [0, 0, 0, 0, 0, 0, 0], "at_400_°C_where_the_cycles_give_no_growth": {"left_on_each_nm2": {"O*": 9.5}, "most_limiting_step": "None was confirmed. Making CoO(Cp)* → CoO* + (Cp)* ten times faster both ways raises the growth a few cycles later from 0.00016 to 0.00077, the most of 33 tried that pile up no residue, but that gain fades. Over the last 20 of 200 more cycles the mean growth is 0.00017 with that haste, and 0.00017 without. No other step was followed so long."}}, "rev-vdW-DF2, if every adsorbate crowds every other": {"50 to 275 °C": "no growth of Co, with solid C favoured", "300 °C": "no growth of Co, with solid Co3O4 favoured", "325 to 350 °C": "self-limited growth, with solid C favoured", "375 to 650 °C": "no growth of Co, with solid Co3O4 favoured"}}, "one_simulated_cycle": {"about": "Cycle 3 of rev-vdW-DF2's simulation at 350 °C, on each nm². Only the largest amounts are given.", "doses": [{"dose": "CoCp2", "gases_given_off_less_taken_up": {"H2(g)": 8.0, "CoCp2(g)": -2.0, "CO(g)": 1.9, "CO2(g)": 1.9, "H2O(g)": 0.57}, "left_after_its_purge": {"O*": 4.7, "C*": 4.1, "CCHCC*": 3.1}}, {"dose": "H2O2", "gases_given_off_less_taken_up": {"H2O2(g)": -20, "H2(g)": 20, "CO2(g)": 16, "H2O(g)": 1.6, "CO(g)": 0.26}, "left_after_its_purge": {"O*": 11}}]}, "simulated_window_up_to_400_°C": {"rev-vdW-DF2": "275 to 400 °C", "r²SCAN+rVV10": "375 to 400 °C", "optB88-vdW": "325 to 400 °C", "RPBE": "none", "agreement": "The functionals disagree on whether there is one.", "rev-vdW-DF2, if every adsorbate crowds every other": "none", "what the precursor's own deposition leaves of each window if its carbon can also become graphite with no barrier": {"rev-vdW-DF2": "none", "r²SCAN+rVV10": "none", "optB88-vdW": "none"}, "caveat": "Within rev-vdW-DF2's window, a long dose of the precursor by itself favours solid C. It might go on decomposing on that solid, which the model can't show, so a real window may end far lower.", "solids_within_a_cycle": "At 350 °C rev-vdW-DF2 favours solid C after CoCp2, by 0.90 eV an atom; and Co3O4 after H2O2, by 0.19 eV an atom. The model keeps such atoms on top, for another dose to remove, so a real film may be less pure, or that solid.", "self-limited growth, without the window's other conditions": {"rev-vdW-DF2": "225 to 400 °C", "r²SCAN+rVV10": "275 to 400 °C", "optB88-vdW": "250 to 400 °C", "RPBE": "none"}}}